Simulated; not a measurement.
{"formula": "Sr2ZrO4", "space_group": "I4/mmm", "property": "effective masses", "method": {"name": "r²SCAN without spin–orbit coupling or phonons, as the bare bands' conductivity masses, averaged over each edge's carriers at 300 K", "program": "The DFT code and BoltzTraP2 26.3.1", "known_error": "In our tests against HSE06 with spin–orbit coupling, r²SCAN's mean masses were 8% off for the electrons of 12 semiconductors and 13% off for the holes of nine, which were mostly too light."}, "notes": ["A carrier's mass is the harmonic mean over directions.", "The distance to the next band is the least at one k-point, among the states within 0.1 eV of the edge.", "Coordinates of k are in the reciprocal axes of the conventional cell.", "The remaining notes are on the crystal's structure and ground state.", "The gap in r²SCAN is typically 20 to 30% too narrow, by our tests."], "caution": "The crystal's structure or ground state is in some doubt; see the notes after the results.", "structure": {"cell": {"a": 4.12, "c": 12.752}, "sites": [["Sr", "4e", 0, 0, 0.3528], ["Zr", "2a", 0, 0, 0], ["O", "4c", 0, 0.5, 0], ["O", "4e", 0, 0, 0.1653]], "relaxed_in": "r²SCAN", "starting_structure": "a calculated one from the Materials Project"}, "values": {"electron_mass_mₑ": 0.56, "electron_masses_by_direction_mₑ": {"in the ab plane": 0.38, "along c": 44}, "electron_density_of_states_mass_mₑ": 1.3, "effective_density_of_conduction_states_at_300_K_per_cm3": 3.8e+19, "conduction_bottom_at": "Γ", "distance_to_the_next_conduction_band_eV": 0.68, "hole_mass_mₑ": 1.7, "hole_masses_by_direction_mₑ": {"in the ab plane": 2.4, "along c": 1.1}, "hole_density_of_states_mass_mₑ": 3.3, "effective_density_of_valence_states_at_300_K_per_cm3": 1.5e+20, "valence_top_at": "zone-boundary point k = (0.5, 0.5, 0)", "distance_to_the_next_valence_band_eV": 0.27}, "ground_state": {"method": "r²SCAN", "program": "dft", "energy_above_hull_meV_per_atom": 34, "magnetic_order": "none"}, "notes_on_the_results": {"notes": ["The remaining notes are on the crystal's structure and ground state.", "Another structure of this formula, one built by analogy in space group P4_2/ncm, lies 20 meV per atom below the crystal."]}, "run_times": {"this_property": ["r²SCAN single point with band energies, 5 runs (7 atoms, 100 k-points): from 4 s (bands at 1 k-point) to 15 s (bands at 266 k-points) on 4 vCPUs, summing to 55 s.", "r²SCAN single point with band energies, 2 runs (7 atoms, 100 k-points, bands at 320 k-points): 5 s each on 16 vCPUs (AMD EPYC).", "BoltzTraP2, band interpolation and Boltzmann transport (7 atoms, 5 bands, 699 irreducible k-points): 45 s on 4 vCPUs (AMD EPYC).", "Together these used 9.3 vCPU-minutes."]}}